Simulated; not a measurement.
{"formula": "Cu2ZnSiSe3.583S0.417", "space_group": "Pmn2_1", "property": "random alloy", "of": {"alloy": "Cu2ZnSi(Se1-xSx)4", "x": 0.104}, "method": {"name": "r²SCAN on a special quasirandom cell of 96 atoms, at 0 K and without the entropy of mixing; the gap is HSE06's without spin–orbit coupling, self-consistent on one k-point, plus what a dense mesh adds in the end members, and with degenerate band edges averaged", "program": "The DFT code, and icet 4.0 for the arrangement", "known_error": "In our tests on 80 compounds of Cu or Ag, HSE06 missed the measured gap by 0.35 eV on average, and was usually too narrow; in 15 alloys, mostly of tetrahedral semiconductors, its bowing was 0.2 eV off on average."}, "notes": ["The gap with spin–orbit coupling is HSE06's, less the 0.02 eV that the coupling takes from the end members' gaps in r²SCAN, in proportion.", "The distances are means over each shared site's 4 nearest atoms.", "S could take 3 kinds of site, and which it prefers wasn't sought."], "structure": {"cell": {"a": 7.691, "b": 6.733, "c": 6.417}, "sites": [["Cu", "4b", 0.2478, 0.1723, 0], ["Zn", "2a", 0, 0.348, 0.489], ["Si", "2a", 0, 0.6692, 0.989], [{"Se": 0.896, "S": 0.104}, "2a", 0, 0.3497, 0.8722], [{"Se": 0.896, "S": 0.104}, "2a", 0, 0.6814, 0.346], [{"Se": 0.896, "S": 0.104}, "4b", 0.2395, 0.8366, 0.8699]], "relaxed_in": "r²SCAN", "starting_structure": "one between the relaxed Cu2ZnSiSe4 and Cu2ZnSiS4, both begun in the structure of Cu2ZnSiSe4, which is a calculated one from the Materials Project"}, "values": {"band_gap_eV": 1.77, "band_gap_with_spin_orbit_eV": 1.75, "gap_type": "direct", "valence_top_at": "Γ", "conduction_bottom_at": "Γ", "bowing_at_this_x_eV": 0.16, "end_members_gaps_in_this_structure_eV": {"Cu2ZnSiSe4": 1.68, "Cu2ZnSiS4": 2.67}, "mixing_energy_meV_per_atom": 3.2, "interaction_parameter_eV_per_shared_site": 0.069, "formation_energy_eV_per_atom": -0.505, "density_g_per_cm3": 5.17, "volume_Å3_per_atom": 20.77, "volume_above_vegards_law_percent": 0.0, "mean_nearest_neighbour_distances_Å": {"Cu–Se": 2.41, "Cu–S": 2.28, "Zn–Se": 2.47, "Zn–S": 2.39, "Si–Se": 2.3, "Si–S": 2.17}}, "ground_state": {"method": "r²SCAN", "program": "dft", "energy_above_hull_meV_per_atom": 7}, "notes_on_the_results": {"notes": ["Among measured and predicted phases the hull is of Cu2ZnSiSe4 (I-4) and Cu2ZnSiS4 (Pc), and lies 4 meV per atom below the end members in this structure, from which the mixing energy is taken.", "The structure is the supercell's average, in Cu2ZnSiSe4's symmetry, and the atoms lie up to 0.19 Å from its sites. A learned potential took the relaxation's first steps, and DFT finished it.", "The formation energy is relative to fcc Cu, hcp Zn, diamond Si, orthorhombic S₈ and trigonal Se."]}, "run_times": {"this_property": ["r²SCAN single point, 3 runs (16 atoms): from 18 s (128 k-points) to 59 s (120 k-points) on 4 vCPUs, summing to 1.7 min.", "r²SCAN relaxation (16 atoms, 54 k-points, 5 steps): 54 s on 4 vCPUs (Intel Xeon 6975P-C).", "r²SCAN single point with band energies (16 atoms, 72 k-points, bands at 92 k-points): 1.9 min on 4 vCPUs (Intel Xeon 6975P-C).", "r²SCAN single point with band energies (16 atoms, 72 k-points, bands at 4 k-points): 8 s on 16 vCPUs (AMD EPYC).", "The learned potential PET-MAD, first guess at the structure, which DFT may not use (16 atoms): 38 s on 4 vCPUs (AMD EPYC).", "r²SCAN single point, 4 runs (16 atoms): from 19 s to 36 s (both of those: 48 k-points) on 4 vCPUs (AMD EPYC), summing to 1.8 min.", "r²SCAN relaxation (16 atoms, 36 k-points, 4 steps): 18 s on 4 vCPUs (AMD EPYC).", "r²SCAN relaxation (96 atoms, 2×2×2 k-mesh, 4 steps): 2.1 min on 16 vCPUs (AMD EPYC).", "r²SCAN single point with band energies, 2 runs: 13 s (16 atoms, 36 k-points, bands at 72 k-points) and 23 s (96 atoms, 1 k-point, bands at 2 k-points) on 16 vCPUs (AMD EPYC).", "r²SCAN single point with band energies, 3 runs (16 atoms): from 9 s to 14 s (both of those: 6 k-points, bands at 3 k-points) on 4 vCPUs (AMD EPYC), summing to 36 s.", "The learned potential PET-MAD, relaxations of the shaken end members, with the choice of their supercell (96 atoms): 52 s on 4 vCPUs (AMD EPYC).", "HSE06 single point with band energies, 4 runs (16 atoms, bands at 3 k-points): from 21 s (6 k-points) to 47 s (54 k-points) on 16 vCPUs (AMD EPYC), summing to 2.0 min.", "icet and the learned potential PET-MAD, search for a special quasirandom structure, and its relaxation to start DFT from (96 atoms): 59 s on 4 vCPUs (AMD EPYC).", "r²SCAN+SOC single point with band energies, 2 runs (16 atoms, 6 k-points, bands at 3 k-points): 24 to 38 s each on 4 vCPUs (AMD EPYC).", "HSE06 single point with unfolded bands (96 atoms, 1 k-point, bands at 2 k-points): 23 min on 32 vCPUs (AMD EPYC).", "Together these used 14 vCPU-hours.", "Its runs, timed or not, include those on its pure end members."]}}